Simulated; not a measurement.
{"formula": "LiUN2", "space_group": "I4_1/amd", "property": "surface energy and band edges", "of": {"face": "(1 0 3)", "termination": "Li, with half a plane of N at 0.36 Å and N at 1.06 Å beneath it as cut"}, "method": {"name": "r²SCAN on a slab", "program": "dft", "known_error": "Magnets with a gap are untested, and on ten faces of other crystals ionisation energies were on average 0.8 eV too low in r²SCAN and 0.4 eV off in HSE06, and up to 1.7 and 1.1 too low."}, "notes": ["The slab was started in the crystal's magnetic order, and no other was tried at the face.", "Its f electrons can settle in other orbitals than the crystal's, which isn't checked directly. In our tests that moved a metal's surface energy by about 0.1 J/m², and made an oxide's far too high.", "The moments are sizes, for each element's outermost atoms, however deep those lie. Each is within a sphere whose radius is about 0.4 of its atom's shortest bond, so a change in that bond at the face changes the value by that alone.", "The cut isn't flat, but goes round some atoms.", "The cut breaks 10.6 U–N (2.24 to 2.30 Å) and 5.3 Li–N (2.24 Å) bonds per nm², besides 7.9 U–U (3.54 Å) contacts, for the two new faces together.", "The slab's atoms weren't shaken in DFT, so any distortion that orders the orbitals at the face may have been missed. In our tests with a U on six faces whose ions have a choice of orbitals, shaking lowered two surface energies, by 12 and 23%.", "The slab is bare and stoichiometric. A learned potential (PET-OMat) chose its cut and starting positions, from which r²SCAN relaxed it, with its middle held. A reconstruction may have been missed.", "The remaining notes are on the crystal's structure and ground state.", "A partly filled 5f shell has several states in r²SCAN, and a calculation can end in one that is up to 0.1 eV per atom above the lowest, with another gap and another ranking of the magnetic orders. In our tests against measurement, r²SCAN bound U₂N₃ too strongly, by 0.12 to 0.15 eV per atom, though it had UN's formation energy right.", "The ground state's moments on uranium are the spins alone, without the orbital moments that spin–orbit coupling brings. The real moments on uranium, and their order, may be quite different, or they may vanish.", "r²SCAN puts the filled 5f levels of uranium too high and the empty ones too low, so the real gap may be much wider than r²SCAN's.", "With spin–orbit coupling a gap in r²SCAN is usually too narrow, so it needn't be nearer the real one than the gap without.", "r²SCAN can choose the wrong magnetic order, or give one to a crystal that really has none."], "values": {"surface_energy_J_per_m2": 1.08, "ionisation_energy_eV": 2.79, "electron_affinity_eV": 2.22, "gap_at_face_eV": 0.56, "tensile_surface_stress_averaged_over_directions_N_per_m": 1.3, "outer_atoms_move_out_from_slab_middle_A": {"Li": -0.49}, "moment_within_spheres_of_topmost_atoms_μB": {"U": 0.91}, "their_moment_within_spheres_in_the_crystal_μB": {"U": 0.95}}, "structure": {"origin_choice": 2, "cell": {"a": 4.39, "c": 11.083}, "sites": [["Li", "4a", 0, 0.75, 0.125], ["U", "4b", 0, 0.25, 0.375], ["N", "8e", 0, 0.25, 0.167]], "relaxed_in": "r²SCAN", "starting_structure": "a measured one from the Crystallography Open Database", "slab": {"atoms": 48, "thickness_A": 17.0, "surface_cell": {"a": 4.39, "b": 8.88, "gamma": 104.3}}}, "ground_state": {"method": "r²SCAN", "program": "dft", "energy_above_hull_meV_per_atom": 0, "magnetic_order": "antiferromagnetic"}, "notes_on_the_results": {"notes": ["Relaxing forms new Li–N bonds of 2.34 Å in place of severed ones.", "A calculation of the band edges in HSE06 failed, since the slab's spins changed in one of its runs.", "The values leave out spin–orbit coupling, which takes the crystal's gap from 0.56 to 0.28 eV, and can move both band edges.", "Another cut of this face gives 1.22 J/m²."]}, "run_times": {"this_property": ["The learned potential PET-OMat, first guess at the structure, which DFT may not use (8 atoms): 7 s on 4 vCPUs (Intel Xeon).", "The learned potential PET-OMat, screening and relaxations of candidate slabs, 3 runs (at most 96 atoms): from 37 s (1 face) to 3.1 min (12 faces) on 16 vCPUs (AMD EPYC), summing to 4.5 min.", "r²SCAN relaxation in a fixed cell, 8 runs (spin-polarised, cell with vacuum): from 32 s (24 atoms, 36 k-points, 6 steps) to 2.5 min (48 atoms, 18 k-points, 7 steps) on 16 vCPUs (AMD EPYC), summing to 11 min.", "r²SCAN single point, 11 runs (spin-polarised, cell with vacuum): from 18 s (24 atoms, 16 k-points) to 2.4 min (48 atoms, 28 k-points) on 16 vCPUs (AMD EPYC), summing to 11 min.", "r²SCAN single point, 4 runs (spin-polarised): from 16 s (8 atoms, 7×7×7 k-mesh) to 43 s (8 atoms, 441 k-points) on 4 vCPUs (AMD EPYC), summing to 2.3 min.", "r²SCAN single point with band energies, 4 runs (spin-polarised, cell with vacuum): from 49 s (32 atoms, 49 k-points, bands at 39 k-points) to 3.6 min (48 atoms, 28 k-points, bands at 32 k-points) on 16 vCPUs (AMD EPYC), summing to 9.9 min.", "r²SCAN single point with band energies, 2 runs (8 atoms, bands at 1 k-point, spin-polarised): 10 s (75 k-points) and 15 s (243 k-points) on 4 vCPUs (AMD EPYC).", "HSE06 single point with band energies, 2 runs (8 atoms, 75 k-points, bands at 4 k-points, spin-polarised): 69 to 79 s each on 16 vCPUs (AMD EPYC).", "PBEsol+U single point, 2 runs (8 atoms, 32 k-points, spin-polarised): 7 to 8 s each on 4 vCPUs (AMD EPYC).", "PBEsol+U search for the lowest filling of the orbitals (8 atoms, 32 k-points, spin-polarised, light settings): 16 s on 4 vCPUs (AMD EPYC).", "HSE06 single point, 3 runs (spin-polarised, cell with vacuum): from 20 min (24 atoms, 16 k-points) to 78 min (32 atoms, 8 k-points) on 16 vCPUs (AMD EPYC), summing to 2.4 h.", "HSE06 single point, with its SCF unconverged, 2 runs (32 atoms, 8 k-points, spin-polarised, cell with vacuum): 3.6 to 5.3 min each on 16 vCPUs (AMD EPYC).", "Together these used 52 vCPU-hours.", "These runs were for 4 cuts of its faces together."]}}